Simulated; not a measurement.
{"step": "Al(CH3)2F* → Al(CH3)F* + CH3*", "face": "Mo(321)", "about": "Part of a network of reactions for the thermal atomic layer deposition of Mo on itself. The slab was cut from the crystal at rev-vdW-DF2's lattice (a = 3.149 Å), and is 8.2 Å thick, with its lowest 45% of atoms held. It has narrow (110) terraces, between close-packed steps. In rev-vdW-DF2's tests of this slab with Cl, CO and an adatom, a finer k-mesh than the energies' moved an energy of adsorption by up to 0.02 eV (0.9%), a wider cell (where the site was the same) by 0.010 eV (0.5%), and more held layers by 0.007 eV (0.4%), where the percentages are of those energies' mean size.", "method": "Plane-wave PAW DFT in our DFT code. rev-vdW-DF2 made the structures and vibrations, from starts that learned potentials proposed, and r²SCAN+rVV10, optB88-vdW and RPBE are single points on those structures. optB88-vdW is close kin to rev-vdW-DF2, so their agreement shows little, and RPBE has no dispersion, so it binds large fragments too weakly. A star marks what is adsorbed. Each fragment is alone in its cell on a clean face, where a film that grows is crowded and rough. Energies are electronic, with no zero-point energy unless they say so. The slab is Mo66, with its lowest 30 atoms held, in a cell of 1.11 nm² by 25 Å, with a dipole correction. Its k-mesh is 2×2 shifted for structures and 3×3 for energies, which are extrapolated from a Gaussian smearing of 0.2 eV. Each energy had a search for lower electronic states. rev-vdW-DF2's also tested for a magnet, and the other methods have spin only where it found one. Wavenumbers are with the slab held still, so by the reduced mass the stretch of a bond to one of its atoms is too low, by up to about half where that atom is much the lighter. Reactants and products are each at their lowest found, and apart, from runs that aren't among those timed here. Free molecules and solids were relaxed in rev-vdW-DF2 too, in cells and meshes of their own, and each method has one cutoff for them and the slab. Atoms count as bonded within 1.22 times the sum of their covalent radii plus 0.1 Å, and hollows of different stacking aren't told apart.", "search": "The learned potential PET-MAD began 18 scans and 40 guesses with the bonds half made, and refined the lowest, which it also tried at 24 other places. Another learned potential climbed from 32 copies of the lowest tops. DFT tried 4 of the lowest paths, and a lower one may exist. Moves between sites and conformers are taken to be faster than the step. One calculator jumped between all these structures, which is the likely cause of any warning on its trajectory's energy.", "known_errors": ["Against 15 barriers of small molecules on Ru, Rh, Ir and NiAl, derived from measurements (three are those of functionals that match molecular beams, one of them RPBE), the mean absolute error was 0.41 eV (46% of the mean size) in rev-vdW-DF2, 0.50 (55%) in r²SCAN+rVV10, 0.35 (39%) in optB88-vdW and 0.16 (18%) in RPBE. On average rev-vdW-DF2 put the 7 from the gas 0.56 eV (77%) too low, the 5 splittings on the surface 0.29 eV (31%) too low and the 3 recombinations 0.28 eV (22%) too high. In rev-vdW-DF2, 29 differences between them of over 0.2 eV (0.87 on average) were 58% off, and 86% had the right sign. So rev-vdW-DF2 missed our pass mark (0.2 eV and 25%, with differences under 50% off and 85% right in sign). RPBE met it. Trends between faces are barely tested. No measured case had a halogen, a precursor or a large ligand, or was on Mo or a silicide.", "In all 26 whole reactions that were checked against tabulated enthalpies (of metal halides, carbonyls and RuO₄), all four methods put the way from the gaseous precursor to the film too far uphill, by a mean 1.6 to 1.9 eV a molecule (47% to 57% of the mean size). Their spread doesn't show this error, and how it's shared among the steps is unknown.", "A random 162 steps were searched again on PET-MAD alone, about three times as hard and from another seed. In rev-vdW-DF2 its top was over 0.1 eV lower (about 14% of a typical barrier) in 24, and that much higher in 11. Only 10 of the lower ones were converged saddles that lead to the products, and those were at most 0.5 eV lower.", "As a test of the program alone, VASP made r²SCAN+rVV10 single points on the same structures for 1099 steps of smaller fragments without spin. Its barriers differed from our DFT code's by a mean 0.004 eV (0.6% of their mean size), and by at most 0.03."], "outcome": "The top is a saddle that was converged on DFT's forces, with a negative curvature along its mode. DFT relaxations from its two sides gave the structures before and after it. Those could stop at 0.05 eV/Å, so either may be a shelf and no true minimum.", "top_above_the_reactants_eV": {"rev-vdW-DF2": 0.07, "r²SCAN+rVV10": 0.13, "optB88-vdW": 0.04, "RPBE": -0.02, "range": "0.15 eV, of values near zero (0.09 eV without RPBE)"}, "top_above_the_free_molecule_eV": {"rev-vdW-DF2": -2.32, "r²SCAN+rVV10": -2.71, "optB88-vdW": -2.28, "RPBE": -1.31, "range": "1.40 eV, 65% of their mean size (0.43 eV without RPBE)", "signs": "agree"}, "reaction_energy_eV": {"rev-vdW-DF2": -0.64, "r²SCAN+rVV10": -0.65, "optB88-vdW": -0.59, "RPBE": -0.78, "range": "0.19 eV, 29% of their mean size (0.06 eV without RPBE)", "signs": "agree"}, "rates": {"about": "By transition-state theory, at kT/h over the highest in free energy of the top and the two sides, with no tunnelling, diffusion or count of equivalent paths. Where two fragments meet, a constant is per site, and is to be multiplied by both coverages. The adsorbate's atoms vibrate harmonically on a rigid slab, with imaginary modes and those under 50 cm⁻¹ raised to that, which understates the entropy of what is loosely bound.", "°C": [200, 300, 400], "forward": {"rev-vdW-DF2_zero_point_change_to_the_top_eV": -0.02, "rev-vdW-DF2_prefactor_over_the_top_at_300_°C_per_s": "2.6e+13", "log10_rate_constant_per_s": {"rev-vdW-DF2": [12.8, 13.0, 13.1], "r²SCAN+rVV10": [12.2, 12.5, 12.7], "optB88-vdW": [13.0, 13.1, 13.1], "RPBE": [13.0, 13.1, 13.1], "range": [0.8, 0.6, 0.4], "range_without_RPBE": [0.8, 0.6, 0.4]}}, "backward": {"rev-vdW-DF2_zero_point_change_to_the_top_eV": 0.01, "rev-vdW-DF2_prefactor_over_the_top_at_300_°C_per_s": "3.5e+12", "log10_rate_constant_per_s": {"rev-vdW-DF2": [4.9, 6.3, 7.2], "r²SCAN+rVV10": [4.2, 5.7, 6.7], "optB88-vdW": [5.6, 6.8, 7.6], "RPBE": [3.6, 5.1, 6.2], "range": [2.0, 1.7, 1.4], "range_without_RPBE": [1.4, 1.1, 0.9]}}, "from_the_gas": {"about": "Of an ideal gas that is trapped at every collision, and then either leaves or takes this step, on 15 sites a nm².", "collisions_per_site_and_s_at_10_Pa": [9300.0, 8400.0, 7800.0], "log10_chance_per_collision": {"rev-vdW-DF2": [0.0, 0.0, 0.0], "r²SCAN+rVV10": [0.0, 0.0, 0.0], "optB88-vdW": [0.0, 0.0, 0.0], "RPBE": [0.0, 0.0, 0.0], "range": [0.0, 0.0, 0.0], "range_without_RPBE": [0.0, 0.0, 0.0]}}}, "in_rev-vdW-DF2": {"apart": {"Al(CH3)2F*": "Al to 5 Mo; C to 1 Mo; F to 1 Mo", "Al(CH3)F*": "Al to 6 Mo; C to 1 Mo", "CH3*": "C to 2 Mo"}, "along_the_path": {"before": {"eV_against_the_top_on_the_structures_mesh": -0.05, "parting_Al1–C6_Å": 2.18, "bonded": "Al to 4 Mo; C to 1 Mo; F to 1 Mo"}, "top": {"eV_against_the_top_on_the_structures_mesh": 0.0, "parting_Al1–C6_Å": 2.37, "bonded": "Al to 4 Mo; C to 1 Mo; F to 1 Mo"}, "after": {"eV_against_the_top_on_the_structures_mesh": -0.66, "parting_Al1–C6_Å": 3.95, "bonded": "Al to 6 Mo; C to 2 Mo; F to 1 Mo"}}, "at_the_top": {"bonds_to_the_slab_Å": {"Al1–Mo(s)": [2.74, 2.76, 3.09, 3.16], "C6–Mo(s)": [2.27], "F10–Mo(s)": [2.17]}, "own_bonds_Å": {"Al1–C2": 1.98, "Al1–C6": 2.37, "Al1–F10": 1.83}, "bader_charge_e": -0.37, "bader_charges_e": {"Al1": 1.8, "C2": -0.71, "C6": -0.6, "F10": -0.85}, "work_function_eV": {"clean": 4.45, "with_it": 4.38}, "d_band_centre_of_the_bonded_atoms_when_clean_eV": -0.18, "largest_move_of_a_slab_atom_Å": 0.15, "wavenumbers_cm-1": "151i 62 81 96 114 136 144 179 210 253 319 364 461 501 567 607 642 647 1168 1184 1335 1380 1387 1391 2806 2876 2909 2915 2983 2991", "structure_Å": "Al1 0.00 0.00 1.33; C2 0.79 1.19 2.69; H3 0.49 0.88 3.71; H4 1.89 1.15 2.65; H5 0.50 2.24 2.56; C6 -2.24 -0.06 2.10; H7 -1.55 -0.06 2.97; H8 -2.79 0.90 2.20; H9 -2.94 -0.89 2.35; F10 0.28 -1.71 1.93; Mo(s) -0.17 -0.15 -1.42; Mo(s) 0.79 2.27 -0.72; Mo(s) -2.21 -0.94 0.01; Mo(s) -0.08 -2.83 0.11"}}, "notes": ["No barrier was sought between the gas and its adsorbed state."], "run_times": ["a search for a fragment's poses with the learned potential PET-MAD (76 atoms): 693 s on 16 vCPUs (Intel Xeon).", "a search for a step's saddles with the learned potential PET-MAD (76 atoms): 686 s on 16 vCPUs (Intel Xeon).", "rev-vdW-DF2 search for a saddle and its ends in our DFT code, with the learned potential PET-MAD choosing the steps, 2 runs (76 atoms): 670 to 1,442 s each on 16 vCPUs (AMD EPYC, Intel Xeon).", "rev-vdW-DF2 relaxation of a slab in our DFT code (66 atoms): 29 s on 16 vCPUs (AMD EPYC).", "rev-vdW-DF2 single point on a slab in our DFT code, with a search for lower electronic states, 3 runs (66 to 76 atoms): 16 to 1,205 s each on 16 vCPUs (AMD EPYC, Intel Xeon).", "r²SCAN+rVV10 single point on a slab in our DFT code, with a search for lower electronic states, 2 runs (66 to 76 atoms): 117 to 174 s each on 16 vCPUs (AMD EPYC).", "optB88-vdW single point on a slab in our DFT code, with a search for lower electronic states, 2 runs (66 to 76 atoms): 36 to 65 s each on 16 vCPUs (AMD EPYC).", "RPBE single point on a slab in our DFT code, with a search for lower electronic states, 2 runs (66 to 76 atoms): 34 to 112 s each on 16 vCPUs (AMD EPYC, Intel Xeon).", "searches for saddles and their ends with a learned potential, and not DFT (76 atoms): 41 s on one shared H100.", "rev-vdW-DF2 force constants of an adsorbate by finite differences in our DFT code, 2 runs (76 atoms): 444 to 529 s each on 16 vCPUs (AMD EPYC)."]}